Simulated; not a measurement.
{"formula": "Sc3NbPd12", "space_group": "P4/mmm", "property": "Bader charges", "method": {"name": "r²SCAN, with Bader's analysis of the density", "program": "our DFT code", "known_error": "In our tests on over 100 crystals, our DFT code's and VASP's mean charges of an element differed by 0.01 e in the median, and by about 0.3 e at most, in perchlorates, where our DFT code's match a calculation with all the electrons."}, "notes": ["Sites are numbered by element in the order of the structure's list, and are given only where an element's atoms differ by 0.05 e or more.", "A Bader charge is not an oxidation state: in a salt it's usually smaller, and in an alloy it also counts how the atoms share the space.", "Our own script averages the atoms' charges, and gives any maximum of the density on a bond between two like atoms of a non-metal or metalloid to those atoms.", "Electrons between the atoms, as in an electride, count as an atom's unless the density has a maximum there."], "structure": {"cell": {"a": 3.958, "c": 15.899}, "sites": [["Sc", "1a", 0, 0, 0], ["Sc", "2g", 0, 0, 0.2468], ["Nb", "1b", 0, 0, 0.5], ["Pd", "1c", 0.5, 0.5, 0], ["Pd", "1d", 0.5, 0.5, 0.5], ["Pd", "2h", 0.5, 0.5, 0.2534], ["Pd", "4i", 0, 0.5, 0.1264], ["Pd", "4i", 0, 0.5, 0.3801]], "relaxed_in": "r²SCAN", "starting_structure": "a calculated one from the Alexandria database"}, "values": {"mean_charges_e": {"Sc": 1.66, "Nb": 1.52, "Pd": -0.54}, "charges_of_unlike_sites_e": {"Pd1": -0.57, "Pd2": -0.45, "Pd3": -0.58, "Pd4": -0.57, "Pd5": -0.51}, "mean_basin_volumes_Å3": {"Sc": 9.9, "Nb": 12.7, "Pd": 17.2}}, "ground_state": {"method": "r²SCAN", "program": "our DFT code", "energy_above_hull_meV_per_atom": 0, "magnetic_order": "none"}, "run_times": {"this_property": ["Our DFT code, r²SCAN single point with Bader charges (16 atoms, 864 k-points): 28 s on 16 vCPUs (AMD EPYC)."]}}